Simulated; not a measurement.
{"formula": "TaV", "space_group": "P6_3/mmc", "property": "relaxed structure and formation energy", "method": {"name": "r²SCAN", "program": "dft", "known_error": "On alloys and other crystals with few anions or none in our tests, it missed measured formation enthalpies by 0.05 eV per atom and volumes by 1.5% on average. Its competing phases and elements may have used any of our builds. Put on one zero, their energies agreed within 0.13 meV per atom in nine of ten, but about one magnetic run in fifty ended in another state."}, "notes": ["A learned potential took the relaxation's first steps, and DFT finished it. No distortion of lower symmetry was looked for, except any that an order of spins or orbitals brings, so the crystal may be unstable against one.", "The values with spin–orbit coupling rest on a further run, with no atom moved. All the others leave it out.", "The hull is built from a list of measured and predicted phases of these elements, in the same method. Most of those were relaxed by a learned potential and then loosely by DFT, which in a few left the potential's cell as it was.", "In our tests the cohesive energies of 22 transition metals missed by 0.4 eV per atom on average, and a compound carries its elements' errors in proportion.", "The states at the Fermi level are averaged over about 0.1 eV.", "A label such as Ta1 counts that element's sites, in the structure's order.", "The formation energy is relative to bcc Ta and bcc V."], "values": {"formation_energy_eV_per_atom": -0.082, "energy_above_hull_meV_per_atom": 23, "cohesive_energy_eV_per_atom": 6.4, "band_gap_eV": 0.0, "states_at_fermi_level_per_eV_per_atom": 0.64, "unenhanced_sommerfeld_coefficient_mJ_per_K2_per_mol_of_atoms": 1.51, "density_g_per_cm3": 12.2, "volume_Å3_per_atom": 15.78, "magnetic_order": "none", "formation_energy_with_spin_orbit_eV_per_atom": -0.09, "band_gap_with_spin_orbit_eV": 0.0, "states_at_fermi_level_with_spin_orbit_per_eV_per_atom": 0.5, "dimensions_of_bonding": 3, "is_polar": false, "nearest_neighbours_Å": {"V–V": 2.46, "Ta–V": 2.58}, "neighbours": {"Ta1": "6 V at 2.58 Å and 6 Ta at 3.01 Å [icosahedron]", "Ta2": "9 V (3 at 2.95 and 6 at 3.00 Å) and 7 Ta (3 at 3.01, 1 at 3.09 and 3 at 3.15 Å)", "V": "4 V (2 at 2.46 and 2 at 2.68 Å) and 8 Ta (2 at 2.58, 2 at 2.95 and 4 at 3.00 Å) [icosahedron]"}, "lowest_mixture_of_other_formulas": [{"formula": "TaV2", "space_group": "P6_3/mmc", "share_of_atoms": 0.75, "formation_energy_eV_per_atom": -0.136, "structure_is_by_analogy": true}, {"formula": "Ta", "space_group": "P-42_1m", "share_of_atoms": 0.25, "formation_energy_eV_per_atom": -0.01, "lies_below_the_elements_reference": true, "structure_is_from": "the Materials Project"}], "energy_above_that_mixture_meV_per_atom": 23}, "structure": {"cell": {"a": 5.143, "c": 8.269}, "sites": [["Ta", "2a", 0, 0, 0], ["Ta", "4f", "1/3", "2/3", 0.0633], ["V", "6h", 0.826, 0.652, 0.25]], "relaxed_in": "r²SCAN", "before_relaxation": {"source": "a calculated one from the Open Quantum Materials Database", "space_group": "P6_3/mmc", "cell": {"a": 5.143, "c": 8.324}, "sites": [["Ta", "2a", 0, 0, 0], ["Ta", "4f", "1/3", "2/3", 0.0639], ["V", "6h", 0.8254, 0.6508, 0.25]]}}, "notes_on_the_results": {"notes": ["The TaV₂ in the mixture lies 15 meV per atom below a measured form, which is in space group Fd-3m (COD 1527465).", "An estimate puts this formula's other structure higher. It rests on a stored DFT result in the DFT code's r²SCAN+rVV10, shifted by a fit to the scale of the DFT code's r²SCAN. Only the shift depends on a structure that a learned potential relaxed. The nearest is in space group Cmmm, and is estimated to lie about 130 meV per atom higher.", "The relaxed crystal is itself among the listed phases, one from OQMD.", "No lower state came from starting with parallel or opposed spins."]}, "run_times": {"relaxation_and_ground_state": ["The learned potential PET-OMat, first guess at the structure, which DFT may not use (12 atoms): 11 s on 4 vCPUs (AMD EPYC).", "r²SCAN single point, 8 runs (12 atoms): from 9 s (245 k-points, light settings) to 23 s (245 k-points, spin-polarised, light settings) on 4 vCPUs (AMD EPYC), summing to 1.9 min.", "r²SCAN single point, 4 runs (spin-polarised, light settings): from 10 s (12 atoms, 245 k-points) to 28 s (24 atoms, 120 k-points) on 16 vCPUs (AMD EPYC), summing to 77 s.", "r²SCAN relaxation (12 atoms, 320 k-points, 7 steps): 13 s on 16 vCPUs (AMD EPYC).", "r²SCAN single point with band energies (12 atoms, 320 k-points, bands at 125 k-points): 10 s on 16 vCPUs (AMD EPYC).", "r²SCAN single point with density of states (12 atoms, 144 k-points, 1,152-point k-mesh for the density of states): 18 s on 4 vCPUs (AMD EPYC).", "r²SCAN+SOC single point with density of states (12 atoms, 144 k-points, 1,152-point k-mesh for the density of states): 21 s on 16 vCPUs (AMD EPYC).", "Together these used 42 vCPU-minutes."]}}